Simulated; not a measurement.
{"property": "core-level binding energies and their shifts (XPS)", "surface": "bare Ru(0001)", "species": "Ru(acac)3 (tris(acetylacetonato)ruthenium), adsorbed whole. Its Ru is bonded to 2 Ru of the surface; 4 of its O are each bonded to 1 Ru of the surface; 6 of its C are each bonded to 1 Ru of the surface; 1 of its H is bonded to 1 Ru of the surface. Within the adsorbate 1 Ru–O bond opened.", "structure_from": "r²SCAN+rVV10 in our DFT code relaxed it, after a search with a learned potential. It's a structure in which the adsorbate stays whole, but probably not the lowest.", "series": ["Core levels after adsorption of compounds of Ru on bare Ru(0001), changing the ligands", "Core levels after adsorption of Ru(acac)3 on the close-packed faces of bare metals, changing the metal", "Core levels after adsorption of Ru(acac)3 on the metals, nitrides and oxides that meet in selective deposition, changing the surface", "Core levels after adsorption of Ru(acac)3 on Ru(0001), changing how the surface is ended"], "slab": "The slab was cut from the bulk crystal, with 4 atomic layers. The lowest 2 are held at the bulk's places. Its pattern was then repeated in a wider cell. Here its cell has 101 Ru, 15 C, 6 O and 21 H in all, on 1.57 nm², which makes 0.63 of the added species per nm².", "definition": "A binding energy is the energy that takes one electron out of that atom's core shell, with the other electrons relaxed and the nuclei held, as in the main line of an X-ray photoelectron spectrum (XPS). It counts from the Fermi level. For a shift from a gas, the clean face's work function is added. A shift is this line less the other, so that a positive one is a higher binding energy. Its initial-state part is the change in the depth of the shell's Kohn–Sham level without a hole, and its final-state part is the rest, which is negative where the hole is better screened. Satellites, multiplets and vibrations are left out.", "method": "Plane-wave PAW DFT in VASP 6.6.1, in r²SCAN, RPBE and PBEsol, all on that one structure, with a cutoff of 450 eV, real-space projectors, Gaussian smearing of 0.15 eV, a shifted 3×3 mesh, and the Coulomb kernel cut off across the vacuum. The PAW files are Ru, C, O and H. Each energy is the difference of two self-consistent total energies, with and without the hole (ΔSCF). The hole is spherical and has no spin, and the rest of the core is frozen. The runs have no spin. The electron goes to the Fermi level. Our own classical correction, for a charge and its mirror image with the calculated dipole, takes out the repulsion of the hole's periodic images. Charges are Bader's, from critic2, and count the hole's own. They're only a rough guide to a shift, since a hole makes its atom's basin swell, and the border between two atoms of one element moves easily. So a species' gain of Bader electrons overstates what the hole draws from the slab, most of all where its atom is bonded to the surface. A bond here is a distance within about 0.4 Å of the sum of two covalent radii.", "scale": "The calculation gives only differences, so each functional is made to match one measured line of each element, which no shift depends on: Ru 3d5/2 at 280 eV from the Fermi level in ruthenium (as given by the X-Ray Data Booklet); O 1s at 539.9 eV in H2O gas (as given by Ozaki et al., 2016); C 1s at 290.84 eV in CH4 gas (as given by Wang and Chong, 2025).", "known_errors": "Our lab check was on faces of metals, clean and with atoms or small molecules. r²SCAN missed 19 measured shifts of the substrate's own top atoms by 0.07 eV on average, or 20% of their mean size (RPBE by 0.06 eV and PBEsol by 0.06 eV), and by 0.1 at most, and had the right sign in 15 of the 15 of 0.2 eV or more. It missed 34 binding energies by 0.20 eV on average, or 0.05% (RPBE by 0.26 eV and PBEsol by 0.27 eV), and by 0.7 at most. In a change of those from one species or surface to another it missed by 0.29 eV, or 23% of the changes' mean size. That met our own marks. It had no case like this one, with such a species on this sort of substrate, so these values' errors may be larger. A transition metal's own line in a compound is less sure: r²SCAN missed 6 measured shifts of Ti, Cr, Fe and Co between gases by 0.45 eV on average, or 18% (HSE06 by 0.30 eV). On the molecules by which we chose the PAW files, r²SCAN's shifts differed on average from those of all-electron PySCF, whose whole core relaxes, by 0.34 eV for Ru (5%; 3 molecules; 0.07 eV in the final-state part alone), 0.03 eV for O (2%; 8 molecules; 0.05 eV in the final-state part alone) and 0.05 eV for C (1%; 10 molecules; 0.03 eV in the final-state part alone). In tests on Al, Cu or Ru, a line moved by 0.02 eV on average and 0.07 at most with the holes twice as far apart, at the same coverage (6 holes, in PBEsol); by 0.01 eV on average and 0.02 at most with a finer k-mesh (6 holes, in PBEsol); by 0.04 eV on average and 0.14 at most with a cutoff of 600 eV and exact projectors (6 holes, in r²SCAN). At the top of a tall species the holes' distance moved one by 0.11 eV. No thicker slab of a metal was tested. No shift of a surface species from a free molecule was checked against measurements, and such a one also has the error of the face's vacuum level. The lines are for this coverage, and include the field of the species in the other cells. In three PBEsol tests outside metals, a quarter of the coverage moved a line by 0.14 to 0.37 eV, or 14 to 27% of the species' change to the vacuum level. A line also depends on its structure: bonds 0.02 Å shorter moved one molecule's Hf 4f by 0.22 eV.", "doubts_on_the_structure": ["It counts as whole, but has 1 Ru–O bond stretched by over 18%, and so has gone part of the way to a reaction."], "not_calculated": "The lines of 4 further sorts of atom in or beside the species.", "substrate": {"about": "Its own lines are of a hole in a supercell of 96 atoms of the bulk crystal, at the slab's calculated lattice. The scales' crystals have lattices of their own, so even a pure metal's line can differ a little from the one that sets its scale.", "binding_energy_eV": {"Ru 3d5/2": {"r²SCAN": 279.99, "RPBE": 280.0, "PBEsol": 279.99}}, "clean_face's_work_function_eV": {"r²SCAN": 5.05, "RPBE": 4.87, "PBEsol": 5.17}, "work_function_with_the_species_in_r²SCAN_eV": 3.54}, "lines": [{"line": "Ru 3d5/2", "atom": "Ru1", "which_is": "Ru in Ru(acac)3, bonded to 5 O, and to 2 Ru of the surface", "atoms_like_it_with_itself": 1, "bond_lengths_ang": {"O": [1.98, 2.05, 2.08, 2.11, 2.12], "surface Ru": [2.62, 2.63]}, "height_over_the_clean_face's_outermost_heavy_atom_ang": 2.2, "binding_energy_eV": {"r²SCAN": 280.62, "RPBE": 280.52, "PBEsol": 280.54}, "shifts": [{"from": "the substrate's own line", "eV": {"r²SCAN": 0.63, "RPBE": 0.52, "PBEsol": 0.54}, "initial-state_part_in_r²SCAN_eV": 0.38, "final-state_part_in_r²SCAN_eV": 0.25}, {"from": "free RuCp2's Ru bonded to 10 C", "eV": {"r²SCAN": -0.1, "RPBE": -0.27, "PBEsol": 0.0}, "initial-state_part_in_r²SCAN_eV": 2.9, "final-state_part_in_r²SCAN_eV": -3.0}], "in_r²SCAN": {"bader_charge_without_and_with_the_hole_e": [1.12, 0.8], "species'_gain_of_bader_electrons_with_the_hole": 1.08, "correction_for_the_hole's_images_already_included_eV": 0.0}}, {"line": "O 1s", "atom": "O2", "which_is": "O in Ru(acac)3, bonded to C and Ru, and to Ru of the surface", "atoms_like_it_with_itself": 1, "bond_lengths_ang": {"C": [1.39], "Ru": [2.08], "surface Ru": [2.04]}, "height_over_the_clean_face's_outermost_heavy_atom_ang": 2.0, "binding_energy_eV": {"r²SCAN": 531.17, "RPBE": 531.25, "PBEsol": 531.45}, "shifts": [{"from": "free H2O's O bonded to 2 H", "eV": {"r²SCAN": -3.68, "RPBE": -3.79, "PBEsol": -3.27}, "initial-state_part_in_r²SCAN_eV": 1.84, "final-state_part_in_r²SCAN_eV": -5.52}], "in_r²SCAN": {"bader_charge_without_and_with_the_hole_e": [-1.02, -0.69], "species'_gain_of_bader_electrons_with_the_hole": 0.83, "correction_for_the_hole's_images_already_included_eV": 0.0}}, {"line": "O 1s", "atom": "O3", "which_is": "O in Ru(acac)3, bonded to C and Ru, and to Ru of the surface", "atoms_like_it_with_itself": 2, "bond_lengths_ang": {"C": [1.29], "Ru": [2.12], "surface Ru": [2.3]}, "height_over_the_clean_face's_outermost_heavy_atom_ang": 2.2, "binding_energy_eV": {"r²SCAN": 531.95, "RPBE": 531.91, "PBEsol": 532.1}, "shifts": [{"from": "free H2O's O bonded to 2 H", "eV": {"r²SCAN": -2.9, "RPBE": -3.13, "PBEsol": -2.63}, "initial-state_part_in_r²SCAN_eV": 2.22, "final-state_part_in_r²SCAN_eV": -5.12}], "in_r²SCAN": {"bader_charge_without_and_with_the_hole_e": [-1.14, -0.74], "species'_gain_of_bader_electrons_with_the_hole": 0.74, "correction_for_the_hole's_images_already_included_eV": -0.01}}, {"line": "C 1s", "atom": "C4", "which_is": "C in Ru(acac)3, bonded to O and 2 C, and to Ru of the surface", "atoms_like_it_with_itself": 2, "bond_lengths_ang": {"O": [1.39], "C": [1.46, 1.51], "surface Ru": [2.32]}, "height_over_the_clean_face's_outermost_heavy_atom_ang": 2.1, "binding_energy_eV": {"r²SCAN": 285.2, "RPBE": 285.23, "PBEsol": 285.39}, "shifts": [{"from": "free CH4's C bonded to 4 H", "eV": {"r²SCAN": -0.59, "RPBE": -0.75, "PBEsol": -0.27}, "initial-state_part_in_r²SCAN_eV": 3.93, "final-state_part_in_r²SCAN_eV": -4.52}], "in_r²SCAN": {"bader_charge_without_and_with_the_hole_e": [0.46, -0.56], "species'_gain_of_bader_electrons_with_the_hole": 0.93, "range_of_the_like_atoms'_initial-state_shifts_from_this_one_eV": [0.0, 0.2], "correction_for_the_hole's_images_already_included_eV": 0.0}}, {"line": "C 1s", "atom": "C5", "which_is": "C in Ru(acac)3, bonded to O and 2 C, and to Ru of the surface", "atoms_like_it_with_itself": 1, "bond_lengths_ang": {"O": [1.3], "C": [1.46, 1.49], "surface Ru": [2.48]}, "height_over_the_clean_face's_outermost_heavy_atom_ang": 2.1, "binding_energy_eV": {"r²SCAN": 285.98, "RPBE": 285.9, "PBEsol": 286.06}, "shifts": [{"from": "free CH4's C bonded to 4 H", "eV": {"r²SCAN": 0.19, "RPBE": -0.07, "PBEsol": 0.39}, "initial-state_part_in_r²SCAN_eV": 4.6, "final-state_part_in_r²SCAN_eV": -4.41}], "in_r²SCAN": {"bader_charge_without_and_with_the_hole_e": [0.66, -0.47], "species'_gain_of_bader_electrons_with_the_hole": 0.93, "correction_for_the_hole's_images_already_included_eV": 0.0}}, {"line": "O 1s", "atom": "O6", "which_is": "O in Ru(acac)3, bonded to C, and to Ru of the surface", "atoms_like_it_with_itself": 1, "bond_lengths_ang": {"C": [1.3], "surface Ru": [2.05]}, "height_over_the_clean_face's_outermost_heavy_atom_ang": 2.0, "binding_energy_eV": {"r²SCAN": 530.59, "RPBE": 530.59, "PBEsol": 530.75}, "shifts": [{"from": "free H2O's O bonded to 2 H", "eV": {"r²SCAN": -4.26, "RPBE": -4.44, "PBEsol": -3.98}, "initial-state_part_in_r²SCAN_eV": 1.02, "final-state_part_in_r²SCAN_eV": -5.28}], "in_r²SCAN": {"bader_charge_without_and_with_the_hole_e": [-1.1, -0.72], "species'_gain_of_bader_electrons_with_the_hole": 0.78, "correction_for_the_hole's_images_already_included_eV": 0.0}}, {"line": "C 1s", "atom": "C7", "which_is": "C in Ru(acac)3, bonded to H and 2 C, and to Ru of the surface", "atoms_like_it_with_itself": 1, "bond_lengths_ang": {"H": [1.09], "C": [1.43, 1.46], "surface Ru": [2.22]}, "height_over_the_clean_face's_outermost_heavy_atom_ang": 2.2, "binding_energy_eV": {"r²SCAN": 284.01, "RPBE": 284.02, "PBEsol": 284.11}, "shifts": [{"from": "free CH4's C bonded to 4 H", "eV": {"r²SCAN": -1.78, "RPBE": -1.95, "PBEsol": -1.56}, "initial-state_part_in_r²SCAN_eV": 2.18, "final-state_part_in_r²SCAN_eV": -3.96}], "in_r²SCAN": {"bader_charge_without_and_with_the_hole_e": [-0.17, -1.22], "species'_gain_of_bader_electrons_with_the_hole": 0.78, "correction_for_the_hole's_images_already_included_eV": 0.0}}, {"line": "C 1s", "atom": "C8", "which_is": "C in Ru(acac)3, bonded to H and 2 C, and to Ru of the surface", "atoms_like_it_with_itself": 1, "bond_lengths_ang": {"H": [1.09], "C": [1.44, 1.46], "surface Ru": [2.24]}, "height_over_the_clean_face's_outermost_heavy_atom_ang": 2.2, "binding_energy_eV": {"r²SCAN": 284.24, "RPBE": 284.27, "PBEsol": 284.37}, "shifts": [{"from": "free CH4's C bonded to 4 H", "eV": {"r²SCAN": -1.56, "RPBE": -1.71, "PBEsol": -1.29}, "initial-state_part_in_r²SCAN_eV": 2.63, "final-state_part_in_r²SCAN_eV": -4.19}], "in_r²SCAN": {"bader_charge_without_and_with_the_hole_e": [-0.13, -1.19], "species'_gain_of_bader_electrons_with_the_hole": 0.87, "correction_for_the_hole's_images_already_included_eV": 0.0}}, {"line": "C 1s", "atom": "C9", "which_is": "C in Ru(acac)3, bonded to 3 H and C, and to Ru of the surface", "atoms_like_it_with_itself": 1, "bond_lengths_ang": {"H": [1.09, 1.09, 1.2], "C": [1.49], "surface Ru": [2.43]}, "height_over_the_clean_face's_outermost_heavy_atom_ang": 2.5, "binding_energy_eV": {"r²SCAN": 284.92, "RPBE": 284.9, "PBEsol": 284.9}, "shifts": [{"from": "free CH4's C bonded to 4 H", "eV": {"r²SCAN": -0.87, "RPBE": -1.07, "PBEsol": -0.77}, "initial-state_part_in_r²SCAN_eV": 2.78, "final-state_part_in_r²SCAN_eV": -3.65}], "in_r²SCAN": {"bader_charge_without_and_with_the_hole_e": [-0.08, -1.13], "species'_gain_of_bader_electrons_with_the_hole": 0.69, "correction_for_the_hole's_images_already_included_eV": -0.01}}, {"line": "O 1s", "atom": "O10", "which_is": "O in Ru(acac)3, bonded to C and Ru", "atoms_like_it_with_itself": 1, "bond_lengths_ang": {"C": [1.25], "Ru": [2.11]}, "height_over_the_clean_face's_outermost_heavy_atom_ang": 2.9, "binding_energy_eV": {"r²SCAN": 530.95, "RPBE": 530.89, "PBEsol": 531.06}, "shifts": [{"from": "free H2O's O bonded to 2 H", "eV": {"r²SCAN": -3.9, "RPBE": -4.15, "PBEsol": -3.67}, "initial-state_part_in_r²SCAN_eV": 1.02, "final-state_part_in_r²SCAN_eV": -4.92}], "in_r²SCAN": {"bader_charge_without_and_with_the_hole_e": [-1.19, -0.74], "species'_gain_of_bader_electrons_with_the_hole": 0.82, "correction_for_the_hole's_images_already_included_eV": 0.0}}, {"line": "O 1s", "atom": "O11", "which_is": "O in Ru(acac)3, bonded to C and Ru", "atoms_like_it_with_itself": 1, "bond_lengths_ang": {"C": [1.27], "Ru": [2.05]}, "height_over_the_clean_face's_outermost_heavy_atom_ang": 4.2, "doubt": "The hole draws much of an electron from the slab, although it lies over 4 Å above the surface. That state may be weak in a spectrum, whose main line would then lie higher.", "binding_energy_eV": {"r²SCAN": 531.37, "RPBE": 531.33, "PBEsol": 531.48}, "shifts": [{"from": "free H2O's O bonded to 2 H", "eV": {"r²SCAN": -3.48, "RPBE": -3.71, "PBEsol": -3.25}, "initial-state_part_in_r²SCAN_eV": 1.5, "final-state_part_in_r²SCAN_eV": -4.98}], "in_r²SCAN": {"bader_charge_without_and_with_the_hole_e": [-1.11, -0.71], "species'_gain_of_bader_electrons_with_the_hole": 0.93, "correction_for_the_hole's_images_already_included_eV": -0.02}}, {"line": "C 1s", "atom": "C12", "which_is": "C in Ru(acac)3, bonded to O and 2 C", "atoms_like_it_with_itself": 3, "bond_lengths_ang": {"O": [1.29], "C": [1.4, 1.49]}, "height_over_the_clean_face's_outermost_heavy_atom_ang": 3.3, "binding_energy_eV": {"r²SCAN": 285.99, "RPBE": 285.82, "PBEsol": 285.98}, "shifts": [{"from": "free CH4's C bonded to 4 H", "eV": {"r²SCAN": 0.2, "RPBE": -0.15, "PBEsol": 0.31}, "initial-state_part_in_r²SCAN_eV": 4.46, "final-state_part_in_r²SCAN_eV": -4.26}], "in_r²SCAN": {"bader_charge_without_and_with_the_hole_e": [0.72, -0.46], "species'_gain_of_bader_electrons_with_the_hole": 0.93, "range_of_the_like_atoms'_initial-state_shifts_from_this_one_eV": [-0.09, 0.08], "correction_for_the_hole's_images_already_included_eV": 0.0}}, {"line": "Ru 3d5/2", "atom": "Ru13", "which_is": "surface Ru bonded to H and 9 Ru, and to 2 C of the species", "atoms_like_it_with_itself": 1, "bond_lengths_ang": {"H": [1.83], "Ru": "2.61 to 2.77", "species C": [2.43, 2.48]}, "height_over_the_clean_face's_outermost_heavy_atom_ang": 0.1, "binding_energy_eV": {"r²SCAN": 279.68, "RPBE": 279.71, "PBEsol": 279.73}, "shifts": [{"from": "the substrate's own line", "eV": {"r²SCAN": -0.31, "RPBE": -0.29, "PBEsol": -0.27}, "initial-state_part_in_r²SCAN_eV": -0.31, "final-state_part_in_r²SCAN_eV": 0.0}], "in_r²SCAN": {"bader_charge_without_and_with_the_hole_e": [0.01, -0.26], "correction_for_the_hole's_images_already_included_eV": 0.0}}, {"line": "Ru 3d5/2", "atom": "Ru14", "which_is": "surface Ru bonded to 9 Ru, and to 2 C of the species", "atoms_like_it_with_itself": 1, "bond_lengths_ang": {"Ru": "2.59 to 2.86", "species C": [2.18, 2.24]}, "height_over_the_clean_face's_outermost_heavy_atom_ang": 0.1, "binding_energy_eV": {"r²SCAN": 279.64, "RPBE": 279.67, "PBEsol": 279.68}, "shifts": [{"from": "the substrate's own line", "eV": {"r²SCAN": -0.36, "RPBE": -0.32, "PBEsol": -0.31}, "initial-state_part_in_r²SCAN_eV": -0.4, "final-state_part_in_r²SCAN_eV": 0.04}], "in_r²SCAN": {"bader_charge_without_and_with_the_hole_e": [0.08, -0.22], "correction_for_the_hole's_images_already_included_eV": 0.0}}, {"line": "Ru 3d5/2", "atom": "Ru15", "which_is": "surface Ru bonded to 9 Ru, and to O and Ru of the species", "atoms_like_it_with_itself": 1, "bond_lengths_ang": {"Ru": "2.58 to 2.83", "species O": [2.12], "species Ru": [2.62]}, "height_over_the_clean_face's_outermost_heavy_atom_ang": 0.0, "binding_energy_eV": {"r²SCAN": 279.91, "RPBE": 279.92, "PBEsol": 279.94}, "shifts": [{"from": "the substrate's own line", "eV": {"r²SCAN": -0.09, "RPBE": -0.08, "PBEsol": -0.05}, "initial-state_part_in_r²SCAN_eV": -0.02, "final-state_part_in_r²SCAN_eV": -0.07}], "in_r²SCAN": {"bader_charge_without_and_with_the_hole_e": [0.17, -0.14], "correction_for_the_hole's_images_already_included_eV": 0.0}}, {"line": "Ru 3d5/2", "atom": "Ru16", "which_is": "surface Ru bonded to 9 Ru, and to O of the species", "atoms_like_it_with_itself": 3, "bond_lengths_ang": {"Ru": "2.56 to 2.76", "species O": [2.05]}, "height_over_the_clean_face's_outermost_heavy_atom_ang": 0.0, "binding_energy_eV": {"r²SCAN": 279.88, "RPBE": 279.9, "PBEsol": 279.93}, "shifts": [{"from": "the substrate's own line", "eV": {"r²SCAN": -0.11, "RPBE": -0.09, "PBEsol": -0.07}, "initial-state_part_in_r²SCAN_eV": -0.04, "final-state_part_in_r²SCAN_eV": -0.07}], "in_r²SCAN": {"bader_charge_without_and_with_the_hole_e": [0.24, -0.07], "range_of_the_like_atoms'_initial-state_shifts_from_this_one_eV": [-0.13, 0.06], "correction_for_the_hole's_images_already_included_eV": 0.0}}], "agreement_of_the_functionals": {"shifts_whose_sign_they_agree_on": 12, "shifts_whose_sign_they_disagree_on": 1, "other_shifts_within_0.1_eV_of_zero_in_one_or_more": 4, "their_mean_span": "0.32 eV, or 22% of the shifts' mean size"}, "clean_face's_top_atoms'_binding_energies_in_r²SCAN_eV": ["Ru bonded to 9 Ru, 0.0 Å deep: 279.65", "Ru bonded to 12 Ru, 2.0 Å deep: 280.16"], "structure": {"about": "In Å, with z along the outward normal. The atoms with lines are numbered, and the rest of the species and the slab's nearest atoms follow.", "cell_ang": [[13.485, 0.0, 0.0], [-6.743, 11.678, 0.0], [0.0, 0.0, 24.0]], "atoms": ["Ru1 0.00 0.00 0.00", "O2 -1.76 -1.10 -0.13", "O3 1.76 1.17 0.09", "C4 -3.07 -0.65 -0.01", "C5 0.99 -4.18 -0.06", "O6 -0.13 -3.52 -0.13", "C7 2.27 -3.48 0.07", "C8 -3.27 0.79 0.02", "C9 0.94 -5.61 0.35", "O10 1.35 -1.41 0.79", "O11 -0.33 0.19 2.02", "C12 2.21 1.66 1.20", "Ru13 1.14 -5.61 -2.07", "Ru14 -2.98 1.53 -2.08", "Ru15 -0.24 1.53 -2.11", "Ru16 -0.23 -3.26 -2.16", "C -0.01 0.84 4.23", "C 0.44 0.83 2.80", "C 1.62 1.50 2.45", "C 3.45 2.48 1.09", "H -1.01 1.26 4.29", "H 0.66 1.41 4.88", "H -0.07 -0.19 4.59", "H 2.13 1.99 3.27", "H 3.24 3.36 0.46", "H 4.23 1.92 0.56", "H 3.82 2.81 2.06", "C 3.67 -1.66 1.11", "C 2.34 -2.16 0.61", "H 3.94 -0.74 0.57", "H 3.56 -1.38 2.16", "H 4.48 -2.38 0.99", "H 3.11 -4.11 0.34", "H -0.01 -5.82 0.83", "H 1.79 -5.90 0.97", "H 0.96 -6.47 -0.47", "C -2.66 3.12 0.74", "C -2.33 1.87 -0.03", "O -0.95 1.73 -0.12", "C -3.83 -1.47 1.01", "H -2.39 2.97 1.80", "H -3.72 3.36 0.66", "H -2.08 3.98 0.37", "H -4.23 1.08 0.43", "H -4.89 -1.22 1.00", "H -3.72 -2.53 0.79", "H -3.42 -1.27 2.00", "Ru -1.53 -0.94 -2.15", "Ru 2.51 -3.20 -2.12", "Ru 2.47 1.44 -2.08", "Ru -4.18 -0.90 -2.03", "Ru -0.23 -7.94 -2.17", "Ru -0.21 -4.79 -4.21", "Ru -1.56 -2.45 -4.21", "Ru -1.56 2.23 -4.22", "Ru -4.27 2.23 -4.22", "Ru 1.14 2.23 -4.19", "Ru 1.14 -2.44 -4.21", "Ru -4.26 3.79 -2.19", "Ru 1.13 -7.11 -4.21", "Ru -1.57 3.84 -2.19", "Ru 1.20 -0.90 -2.16", "Ru 2.48 -4.77 -4.20", "Ru -0.19 -0.10 -4.20", "Ru 1.13 3.83 -2.16", "Ru -5.64 1.47 -2.17", "Ru -2.91 -0.10 -4.20", "Ru -2.92 -3.26 -2.18", "Ru -1.61 -5.58 -2.17", "Ru -2.91 -7.88 -2.16", "Ru 3.88 -0.88 -2.16"]}, "run_times": ["the ground state of a slab in VASP, in PBEsol and then RPBE and then r²SCAN (143 atoms): 6,769 s on 16 vCPUs (AMD EPYC).", "a core hole of a slab in VASP, in PBEsol and then RPBE and then r²SCAN, 16 runs (143 atoms): 4,604 to 8,746 s each on 16 vCPUs (AMD EPYC, Intel Xeon)."]}